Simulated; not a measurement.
{"formula": "Ca5Pd4Ag", "space_group": "P4/mmm", "property": "relaxed structure and formation energy", "method": {"name": "r²SCAN", "program": "dft", "known_error": "On alloys and other crystals with few anions or none in our tests, it missed measured formation enthalpies by 0.05 eV per atom and volumes by 1.5% on average. Its competing phases and elements may have used any of our builds. Put on one zero, their energies agreed within 0.13 meV per atom in nine of ten, but about one magnetic run in fifty ended in another state."}, "notes": ["A learned potential took the relaxation's first steps, and DFT finished it. No distortion of lower symmetry was looked for, except any that an order of spins or orbitals brings, so the crystal may be unstable against one.", "The hull is built from a list of measured and predicted phases of these elements, in the same method. Most of those were relaxed by a learned potential and then loosely by DFT, which in a few left the potential's cell as it was.", "In our tests the cohesive energies of 22 transition metals missed by 0.4 eV per atom on average, and a compound carries its elements' errors in proportion.", "The states at the Fermi level are averaged over about 0.1 eV.", "A label such as Ca1 counts that element's sites, in the structure's order.", "The formation energy is relative to fcc Ca, fcc Pd (ferromagnetic in r²SCAN, unlike the real metal; the moments lower that metal by about 10 meV per Pd atom) and fcc Ag.", "Our list of phases has no other structure of this formula, so none was compared."], "values": {"formation_energy_eV_per_atom": -0.595, "energy_above_hull_meV_per_atom": 20, "cohesive_energy_eV_per_atom": 3.56, "band_gap_eV": 0.0, "states_at_fermi_level_per_eV_per_atom": 0.31, "unenhanced_sommerfeld_coefficient_mJ_per_K2_per_mol_of_atoms": 0.74, "density_g_per_cm3": 5.49, "volume_Å3_per_atom": 22.2, "magnetic_order": "none", "dimensions_of_bonding": 3, "is_polar": false, "nearest_neighbours_Å": {"Ca–Pd": 3.02, "Ca–Ag": 3.2}, "neighbours": {"Ca1": "8 Pd at 3.04 Å and 6 Ca (2 at 3.46 and 4 at 3.53 Å)", "Ca2": "8 Pd (4 at 3.03 and 4 at 3.05 Å) and 6 Ca (2 at 3.46 and 4 at 3.53 Å)", "Ca3": "4 Pd at 3.02 Å, 4 Ag at 3.20 Å and 5 Ca (1 at 3.46 and 4 at 3.53 Å)", "Pd1": "8 Ca (4 at 3.03 and 4 at 3.04 Å) and 6 Pd (1 at 3.47, 1 at 3.48 and 4 at 3.53 Å)", "Pd2": "8 Ca (4 at 3.02 and 4 at 3.05 Å) and 5 Pd (1 at 3.48 and 4 at 3.53 Å)", "Ag": "8 Ca at 3.20 Å and 4 Ag at 3.53 Å"}, "shortest_distances_of_other_pairs_Å": {"Pd–Ag": 3.71}, "lowest_mixture_of_other_formulas": [{"formula": "Ca3Pd2", "space_group": "R-3", "share_of_atoms": 0.5, "formation_energy_eV_per_atom": -0.621, "structure_is_from": "the Materials Project"}, {"formula": "Ca2Pd2Ag", "space_group": "Immm", "share_of_atoms": 0.5, "formation_energy_eV_per_atom": -0.609, "structure_is_from": "the Materials Project"}], "energy_above_that_mixture_meV_per_atom": 20}, "structure": {"cell": {"a": 3.526, "c": 17.86}, "sites": [["Ca", "1a", 0, 0, 0], ["Ca", "2g", 0, 0, 0.1938], ["Ca", "2g", 0, 0, 0.3875], ["Pd", "2h", 0.5, 0.5, 0.0973], ["Pd", "2h", 0.5, 0.5, 0.292], ["Ag", "1d", 0.5, 0.5, 0.5]], "relaxed_in": "r²SCAN", "before_relaxation": {"source": "a calculated one from the Alexandria database", "space_group": "P4/mmm", "cell": {"a": 3.564, "c": 17.906}, "sites": [["Ca", "1a", 0, 0, 0], ["Ca", "2g", 0, 0, 0.1934], ["Ca", "2g", 0, 0, 0.3868], ["Pd", "2h", 0.5, 0.5, 0.0973], ["Pd", "2h", 0.5, 0.5, 0.2922], ["Ag", "1d", 0.5, 0.5, 0.5]]}}, "notes_on_the_results": {"notes": ["The relaxed crystal is itself among the listed phases, one from Alexandria.", "No lower state came from starting with parallel spins."]}, "run_times": {"relaxation_and_ground_state": ["The learned potential PET-MAD, first guess at the structure, which DFT may not use (10 atoms): 11 s on 4 vCPUs (Intel Xeon).", "r²SCAN single point, 5 runs (10 atoms): from 10 s (144 k-points, light settings) to 20 s (392 k-points) on 4 vCPUs (AMD EPYC), summing to 77 s.", "r²SCAN relaxation (10 atoms, 256 k-points, 4 steps): 12 s on 16 vCPUs (AMD EPYC).", "r²SCAN single point with band energies (10 atoms, 256 k-points, bands at 130 k-points): 15 s on 16 vCPUs (AMD EPYC).", "Together these used 13 vCPU-minutes."]}}